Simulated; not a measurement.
{"formula": "YbYGe2O7", "space_group": "C2", "property": "electric field gradients and quadrupole couplings", "method": {"name": "r²SCAN", "program": "dft", "known_error": "In our tests on 74 crystals, none a known magnet or with a U, 83 quadrupole couplings lay typically 10% from the measured ones, but small ones can be far off, and in four salts with nearly degenerate d orbitals Fe's Mössbauer splittings were mostly 1.6 to 3 times too large."}, "notes": ["The gradients are for atoms at rest. Vzz is the tensor's principal value of largest size. A coupling is the size of eQVzz/h, for the isotope's tabulated quadrupole moment Q (Stone, IAEA, INDC(NDS)-0833, 2021). A site's number counts its element's sites in the structure's order.", "Spin–orbit coupling is left out, which can move the gradients at and beside Yb. In our tests it moved some heavy elements' by next to nothing, and Bi's in Bi₂Se₃ by over half.", "The gradients are those of the magnetic state, whose order, uneven filling of the orbitals or slight distortion can give a site a gradient or an asymmetry that the structure's symmetry forbids. Where it makes a site's atoms differ, the largest is given. An NQR line leaves out the hyperfine field of that order, which would split it.", "The remaining notes are on the crystal's structure and ground state.", "r²SCAN binds trivalent Yb too weakly, by about 0.6 eV for each Yb atom beyond its usual error, and divalent YbCl₂ by 0.4, in our tests against measurement. It also puts Yb's filled 4f levels too high, which narrows the gap of a compound of divalent Yb or closes it.", "Beside the open 4f shell of trivalent Ce, Eu or Yb, the gap in r²SCAN usually opens at the 4f levels, and was 4 to 8 times too narrow in our tests on five oxides.", "With spin–orbit coupling a gap in r²SCAN is usually too narrow, so it needn't be nearer the real one than the gap without.", "r²SCAN can choose the wrong magnetic order, or give one to a crystal that really has none."], "caution": "Some of these results are doubtful; see the notes after them.", "values": {"sites": {"Yb": {"Vzz_1e21_V_per_m2": null}, "Y": {"Vzz_1e21_V_per_m2": 10.2, "asymmetry": 0.69}, "Ge": {"Vzz_1e21_V_per_m2": 6.16, "asymmetry": 0.22, "isotope": "73Ge", "quadrupole_coupling_size_MHz": 29.2, "highest_NQR_line_MHz": 4.84}, "O1": {"Vzz_1e21_V_per_m2": 12.9, "asymmetry": 0.2, "Vzz_axis": "towards a neighbouring Ge", "isotope": "17O", "quadrupole_coupling_size_MHz": 7.97, "highest_NQR_line_MHz": 2.37}, "O2": {"Vzz_1e21_V_per_m2": 9.12, "asymmetry": 0.32, "Vzz_axis": "towards a neighbouring Ge", "isotope": "17O", "quadrupole_coupling_size_MHz": 5.65, "highest_NQR_line_MHz": 1.66}, "O3": {"Vzz_1e21_V_per_m2": 8.92, "asymmetry": 0.2, "Vzz_axis": "towards a neighbouring Ge", "isotope": "17O", "quadrupole_coupling_size_MHz": 5.52, "highest_NQR_line_MHz": 1.64}, "O4": {"Vzz_1e21_V_per_m2": 8.5, "asymmetry": 0.11, "Vzz_axis": "towards a neighbouring Ge", "isotope": "17O", "quadrupole_coupling_size_MHz": 5.26, "highest_NQR_line_MHz": 1.57}}}, "structure": {"cell": {"a": 6.953, "b": 9.098, "c": 4.928, "beta": 102.14}, "sites": [["Yb", "2a", 0, 0, 0], ["Y", "2a", 0, 0.613, 0], ["Ge", "4c", 0.2269, 0.3131, 0.4095], ["O", "2b", 0, 0.3474, 0.5], ["O", "4c", 0.1031, 0.8072, 0.2749], ["O", "4c", 0.2287, 0.1534, 0.2133], ["O", "4c", 0.2483, 0.4698, 0.2108]], "relaxed_in": "r²SCAN", "starting_structure": "a calculated one from the Alexandria database"}, "ground_state": {"method": "r²SCAN", "program": "dft", "energy_above_hull_meV_per_atom": 36, "magnetic_order": "ferromagnetic", "kind_of_order_is_decided_in_this_method": false}, "notes_on_the_results": {"notes": ["In 10²¹ V/m², Vzz comes out as +11.4 (asymmetry 0.91) at Yb. That isn't given as a value, since the f shell may be partly filled, and this calculation can't be relied on for which of its orbitals are filled.", "By Löwdin's projections, O1's p orbital along the axis of Vzz holds 1.49 electrons, and the two across it 1.82 each on average; O2's p orbital along the axis of Vzz holds 1.54 electrons, and the two across it 1.76 each on average; O3's p orbital along the axis of Vzz holds 1.54 electrons, and the two across it 1.76 each on average. These counts move charge from anions to cations, so they compare only between sites with like neighbours, and to about 0.03 electron. In our tests such counts followed large changes of a gradient, but not always those of about 10%.", "Where the asymmetry is near 1, Vzz's sign and axis say little.", "The remaining notes are on the crystal's structure and ground state.", "The magnetic order is undecided, since the lowest states are too close to rank with confidence."]}, "run_times": {"this_property": ["r²SCAN single point with electric field gradients (11 atoms, 288 k-points, spin-polarised): 90 s on 16 vCPUs (Intel Xeon).", "r²SCAN single point (11 atoms, 288 k-points, spin-polarised): 92 s on 16 vCPUs (Intel Xeon).", "Together these used 49 vCPU-minutes."]}}